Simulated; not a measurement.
{"formula": "LiCa2RuO6", "space_group": "P2_1/c", "property": "relaxed structure and formation energy", "method": {"name": "r²SCAN", "program": "dft", "known_error": "On oxides and halides in our tests, it missed measured formation enthalpies by 0.07 eV per atom and volumes by 1% on average. Its competing phases and elements may have used any of our builds. Put on one zero, their energies agreed within 0.13 meV per atom in nine of ten, but about one magnetic run in fifty ended in another state."}, "notes": ["A learned potential took the relaxation's first steps, and DFT finished it. No distortion of lower symmetry was looked for, except any that an order of spins or orbitals brings, so the crystal may be unstable against one.", "The hull is built from a list of measured and predicted phases of these elements, in the same method. Most of those were relaxed by a learned potential and then loosely by DFT, which in a few left the potential's cell as it was.", "In our tests the cohesive energies of 22 transition metals missed by 0.4 eV per atom on average, and a compound carries its elements' errors in proportion.", "The states at the Fermi level are averaged over about 0.1 eV.", "A label such as O1 counts that element's sites, in the structure's order.", "The formation energy is relative to bcc Li, fcc Ca, hcp Ru and O₂ molecules.", "Our list of phases has no other structure of this formula, so none was compared.", "Without a U, r²SCAN can turn an insulating oxide or halide with moments into a metal.", "The calculation leaves out spin–orbit coupling, which is strong on Ru, and can change or remove the moments, and with them the order and any gap.", "r²SCAN can give a metal moments that are too large, or that the real one lacks, and can choose the wrong order."], "structure": {"cell": {"a": 5.326, "b": 5.583, "c": 9.183, "beta": 124.89}, "sites": [["Li", "2a", 0, 0, 0], ["Ca", "4e", 0.2312, 0.0666, 0.7467], ["Ru", "2d", 0.5, 0, 0.5], ["O", "4e", 0.1662, 0.186, 0.4557], ["O", "4e", 0.2715, 0.7185, 0.4514], ["O", "4e", 0.3494, 0.0247, 0.2594]], "relaxed_in": "r²SCAN", "before_relaxation": {"source": "a calculated one from the Alexandria database", "space_group": "P2_1/c", "cell": {"a": 5.393, "b": 5.672, "c": 9.316, "beta": 124.92}, "sites": [["Li", "2a", 0, 0, 0], ["Ca", "4e", 0.231, 0.0678, 0.7467], ["Ru", "2d", 0.5, 0, 0.5], ["O", "4e", 0.1636, 0.185, 0.4541], ["O", "4e", 0.2686, 0.7172, 0.4478], ["O", "4e", 0.3542, 0.0285, 0.2597]]}}, "values": {"formation_energy_eV_per_atom": -2.064, "energy_above_hull_meV_per_atom": 43, "cohesive_energy_eV_per_atom": 4.97, "band_gap_eV": 0.0, "states_at_fermi_level_per_eV_per_atom": 0.39, "unenhanced_sommerfeld_coefficient_mJ_per_K2_per_mol_of_atoms": 0.91, "density_g_per_cm3": 4.21, "volume_Å3_per_atom": 11.2, "magnetic_order": "ferromagnetic", "kind_of_order_is_decided_in_this_method": true, "net_moment_μB_per_formula_unit": 1.0, "dimensions_of_bonding": 3, "is_polar": false, "nearest_neighbours_Å": {"Ru–O": 1.88, "Li–O": 2.02, "Ca–O": 2.32}, "neighbours": {"Li": "6 O (2 at 2.02, 2 at 2.11 and 2 at 2.12 Å) [LiO₆ octahedron]", "Ca": "8 O at 2.32 to 2.65 Å [1 more O at 3.10 Å]", "Ru": "6 O (4 at 1.88 and 2 at 1.89 Å) [RuO₆ octahedron]", "O1": "1 Ru at 1.89 Å, 1 Li at 2.11 Å and 3 Ca (1 at 2.33, 1 at 2.54 and 1 at 2.58 Å)", "O2": "1 Ru at 1.88 Å, 1 Li at 2.12 Å and 3 Ca (1 at 2.38, 1 at 2.52 and 1 at 2.65 Å)", "O3": "1 Ru at 1.88 Å, 1 Li at 2.02 Å and 2 Ca at 2.32 and 2.35 Å"}, "shortest_distances_of_other_pairs_Å": {"Li–Ca": 3.05, "Ca–Ru": 3.08, "Ca–Ca": 3.75, "Li–Ru": 3.77}, "lowest_mixture_of_other_formulas": [{"formula": "LiCa3RuO6", "space_group": "R-3c", "share_of_atoms": 0.44, "formation_energy_eV_per_atom": -2.517, "structure_is_from": "the Materials Project"}, {"formula": "Ca4Ru2O9", "space_group": "P2_1/c", "share_of_atoms": 0.3, "formation_energy_eV_per_atom": -2.36, "structure_is_by_analogy": true}, {"formula": "Li3RuO4", "space_group": "P2/c", "share_of_atoms": 0.16, "formation_energy_eV_per_atom": -1.808, "structure_is_from": "the Materials Project"}, {"formula": "O2", "space_group": "C2/m", "share_of_atoms": 0.1, "formation_energy_eV_per_atom": -0.028, "structure_is_from": "the Materials Project"}], "energy_above_that_mixture_meV_per_atom": 43}, "notes_on_the_results": {"notes": ["Through its 6 O, Li shares faces with 2 Ca, edges with 4 Ca, and corners with 2 Ca and 6 Ru. Through its 8 O, Ca shares faces with 1 Li and 1 Ru, edges with 2 Li, 4 Ca and 2 Ru, and corners with 1 Li, 6 Ca and 1 Ru. Through its 6 O, Ru shares faces with 2 Ca, edges with 4 Ca, and corners with 6 Li and 2 Ca."]}, "run_times": {"relaxation_and_ground_state": ["The learned potential PET-MAD, first guess at the structure, which DFT may not use (20 atoms): 14 s on 4 vCPUs (AMD EPYC).", "r²SCAN single point, 2 runs (20 atoms): 18 s (90 k-points, light settings) and 28 s (48 k-points, spin-polarised) on 4 vCPUs (Intel Xeon).", "r²SCAN single point, 18 runs (spin-polarised): from 5 s (20 atoms, 90 k-points, light settings) to 2.2 min (40 atoms, 240 k-points) on 16 vCPUs, summing to 10 min.", "r²SCAN relaxation, 4 runs (spin-polarised): from 18 s (20 atoms, 200 k-points, 7 steps) to 4.2 min (80 atoms, 60 k-points, 7 steps) on 16 vCPUs, summing to 7.6 min.", "r²SCAN single point with band energies, 2 runs (20 atoms, 480 k-points, spin-polarised): 26 s (bands at 311 k-points) and 67 s (bands at 42 k-points) on 16 vCPUs.", "Together these used 5.2 vCPU-hours."]}}